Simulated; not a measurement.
{"property": "hyperfine couplings of a paramagnetic defect, as ESR and ENDOR would see them", "host": "wurtzite GaN", "formula": "GaN", "defect": "Fe on a site of Ga next to an interstitial Li", "symbol": "Fe_Ga–Li_i", "charge": 1, "spin_S": "5/2", "method": "Every coupling is calculated by DFT, and not measured, in the plane-wave PAW program VASP 6.6.1 (a patched build), with the tensors as in Szász, Hornos, Marsman and Gali (Phys. Rev. B 88, 075202). Each is under its method's name: the screened hybrid HSE06; DD-PBE0, an unscreened hybrid with a share of 1/ε∞ = 0.184 of exact exchange (with ε∞ from r²SCAN in our DFT code); the meta-GGA r²SCAN; or the GGA PBEsol. With less exact exchange a trapped carrier tends to spread further. The cell has 156 sites, on r²SCAN's lattice from our DFT code, with the Γ point alone, a cutoff of 435 eV and the PAW files Fe_pv, Ga_d_GW, Li_sv_GW and N. The starting structure and the spin came from an earlier search over sites, shapes and spins, in r²SCAN and HSE06 in our DFT code. HSE06 relaxed it at that spin, aiming at forces under 0.05 eV/Å. Each method was then made self-consistent at that one structure and spin, from HSE06's orbitals. To show the one k-point's error, which is probably smaller in the hybrids, PBEsol was also run on a 2×2×2 Monkhorst–Pack mesh. The contact term includes VASP's perturbative term for the core's polarisation at Fe and N, which VASP finds with a GGA's potential in every method. It leaves out the frozen core's polarisation at Ga. No zero-field splitting is given, since this method can't give one for spins on heavier atoms or on separate anions. The calculation is scalar-relativistic, with no spin–orbit coupling, and so has no g shift and no orbital term. It has no vibrations either. Nuclear spins, moments and abundances are from EasySpin's table, after Stone (IAEA INDC(NDS)-0658 and 0650).", "lab_check": "For transition-metal guests' own nuclei, the method missed its check against 28 measured couplings: HSE06's median error in a coupling's size was 39%, with 8 within 30%. DD-PBE0's was 39%, r²SCAN's 51% and PBEsol's 48%. Even the 16 d³ and d⁵ ions of V to Fe, which have little orbital moment, were all too small in size in HSE06, by 30 to 57%. The 5 d⁷ and d⁸ ions of Co, Ni and Cu, whose orbital term is left out, were all too large, by 15 to 216%. For nuclei other than transition-metal guests' own, the method passed its check against 73 measured couplings of 45 centres: HSE06's median error in a coupling's size was 7%, with 65 within 30%. DD-PBE0's was 7%, r²SCAN's 10% and PBEsol's 19%. HSE06's median error in 16 measured quadrupole couplings' sizes was 8%, and 58 of 71 centres had the point group of their source's model. Signs weren't checked, and many of the measured values were read from abstracts or from others' tables. Another 8 measured centres have no finished calculation.", "known_error": "In tests in HSE06 on a few centres, the largest coupling of the atom with the most spin changed by up to 7% in a cell twice as large (5 centres, in SiC, AlN, Si₃N₄ and HfO₂), by up to 3% with a higher cutoff and finer grids (9 centres), and by under 1% when relaxed further (10). In the first two of those tests, weaker couplings changed by up to 11% and 6%. All of those were at the Γ point. For five more centres in smaller cells of InGaZnO₄, In₂O₃ and ZnO, three of them at a mean-value point, the higher cutoff and finer grids changed none by over 4%. In narrower gaps the spin reaches further, and the errors are larger: for Se⁺ in Si, in PBEsol, 512 sites on a mesh changed the nearest Si's coupling by about 20%, and a weaker one by over a factor of two. Each PAW file was tested on a few small radicals or free ions, against all-electron X2C in PySCF in the same functional, with the coupling's operator by our own code. Each isotope below has VASP's error in a for the worst test with s-like spin, and for the worst with pure p or d spin, whose a comes from polarisation alone, where there was such a test. Those errors are percentages of the all-electron HSE06 value, and a positive one lies on the side away from zero. With p or d spin, much of r²SCAN's and PBEsol's difference from HSE06 in a is this error in the core's treatment, so b and the atoms' spins compare the functionals more fairly. The field gradients weren't tested in that way. Quadrupole couplings of B, Zn, Ga, Ge and In may be somewhat off. Searching 61 defects again, with three times the random moves, found a lower state at 7 of their 183 stable charges (4%).", "definitions": "Couplings are for H = S·A·I, with the state's whole spin S, and include the sign of the isotope's magnetic moment. The isotropic part a is the contact term. The axial part b is half of the dipolar principal value of largest size, so an axial tensor has a + 2b along its axis and a − b across it. At g = 2, 28.0 MHz splits a line by 1 mT. Vzz is the electric field gradient's principal value of largest size, and η is |Vxx − Vyy|/|Vzz|. In the methods other than HSE06, b and Vzz are from the principal values whose axes lie nearest to HSE06's. An atom's spin is the net spin, in electrons, of all the space that is nearer to it than to any other atom, so a vacancy's is shared among its neighbours. The parts by angular momentum are those within its PAW sphere, which misses much of a diffuse orbital and can take in some of a neighbour's. Places are in Å from the defect's middle. They and the axes are in the Cartesian frame of the primitive cell below. A small v is a vacancy.", "notes": ["Spin lies in the d shell of Fe. Except in high-spin d⁵ and octahedral d³, the missing orbital term can change its couplings by up to a factor of three, or even their sign.", "The quadrupole coupling of Li may be somewhat too large. "], "structure_in_HSE06": {"in_words": "One Li lies between the sites, with 3 N at 1.93 to 1.94 Å and 6 Ga at 2.31 to 2.40 Å. One Fe lies on a 4-fold site of Ga, with 4 N at 1.96 to 1.99 Å. Those two atoms are 3.92 Å apart.", "atoms_as_element_x_y_z_spin": ["Li -1.59 -0.92 -0.69 0.01", "Fe 1.59 0.92 0.69 4.14", "N -0.04 -0.02 0.03 0.14", "N -3.14 -0.01 0.04 0.01", "N -1.58 -2.72 0.04 0.01", "N 1.60 2.77 0.05 0.17", "N 3.21 0.00 0.05 0.17", "N 1.60 0.92 2.65 0.17", "Ga -3.25 0.06 -1.97 0.00", "Ga -1.58 -2.85 -1.97 0.00", "Ga 0.09 0.05 -1.97 0.00", "Ga -3.24 -1.87 0.75 0.00", "Ga 0.07 -1.87 0.75 0.01", "Ga -1.58 1.00 0.75 0.01", "N -3.16 -1.82 -2.52 0.00", "N -1.58 0.91 -2.52 0.00", "N 0.00 -1.83 -2.52 0.00"]}, "spin_on_all_atoms_by_element": {"HSE06": {"Fe": 4.14, "Ga": 0.1, "Li": 0.01, "N": 0.75}, "DD-PBE0": {"Fe": 4.07, "Ga": 0.11, "Li": 0.01, "N": 0.8}, "r²SCAN": {"Fe": 4.0, "Ga": 0.12, "Li": 0.01, "N": 0.87}, "PBEsol": {"Fe": 3.83, "Ga": 0.17, "Li": 0.01, "N": 0.98}, "PBEsol on the mesh": {"Fe": 3.83, "Ga": 0.17, "Li": 0.01, "N": 0.97}}, "isotopes": {"⁵⁷Fe": {"I": "1/2", "γ/2π_MHz/T": 1.379, "natural_abundance_percent": 2.119, "tests_on_radicals": {"with pure d spin": {"all_electron_a_in_HSE06_MHz": -40.0, "VASP's_error_percent": {"HSE06": -3, "r²SCAN": 23, "PBEsol": 2}}}}, "⁷Li": {"I": "3/2", "γ/2π_MHz/T": 16.548, "Q_barn": -0.04, "natural_abundance_percent": 92.41, "tests_on_radicals": {"with s-like spin": {"all_electron_a_in_HSE06_MHz": 385, "VASP's_error_percent": {"HSE06": -5, "r²SCAN": -7, "PBEsol": -4}}}}, "⁶⁹Ga": {"I": "3/2", "γ/2π_MHz/T": 10.248, "Q_barn": 0.171, "natural_abundance_percent": 60.108, "tests_on_radicals": {"with s-like spin": {"all_electron_a_in_HSE06_MHz": 1783, "VASP's_error_percent": {"HSE06": -1, "r²SCAN": -3, "PBEsol": 0}}, "with pure p spin": {"all_electron_a_in_HSE06_MHz": -310, "VASP's_error_percent": {"HSE06": 22, "r²SCAN": 31, "PBEsol": 5}}, "VASP's_error_in_b_in_HSE06_percent": -2}}, "¹⁴N": {"I": "1", "γ/2π_MHz/T": 3.078, "Q_barn": 0.02044, "natural_abundance_percent": 99.632, "tests_on_radicals": {"with s-like spin": {"all_electron_a_in_HSE06_MHz": 127, "VASP's_error_percent": {"HSE06": 2, "r²SCAN": 13, "PBEsol": 5}}, "with pure p spin": {"all_electron_a_in_HSE06_MHz": 26.2, "VASP's_error_percent": {"HSE06": 6, "r²SCAN": 67, "PBEsol": 22}}, "VASP's_error_in_b_in_HSE06_percent": 3}}}, "about_the_shells": "No symmetry was imposed on the runs. The approximate point group has those of the crystal's operations that keep the nearby atoms within 0.07 Å (0.2 Å in a flexible network, if its bonds match), and the main spins and their couplings within 15%, in HSE06 or on a mesh if one was run. Spins and tensors are averaged over it, since the supercell and its k-point often have less symmetry than the defect. Where they split like nuclei by more than that, the group found is too low. A shell is the nuclei of one element that lie about as far from the defect's middle and whose principal values match within about 5% of the largest, by symmetry or by chance. Its values are their mean, and its place, neighbours and axis are those of one of them. Only the defect's own atoms, those with the most spin and the most strongly coupled are given, and none that lies nearly as close to the defect's image in the next cell. The values are for one frozen structure, whose spin can be gathered on fewer atoms than ESR finds. A real centre that hops or tunnels between like distortions shows their average, and one on another of the host's sites may differ.", "approximate_point_group": "Cs", "shells": [{"nucleus": "⁵⁷Fe", "count": 1, "role": "the defect's own and the one with the most spin in HSE06", "place_Å": "1.59 0.92 0.69", "neighbours": "4 N at 1.96 to 1.99 Å", "spin_on_each_atom": {"HSE06": 4.141, "DD-PBE0": 4.073, "r²SCAN": 3.999, "PBEsol": 3.834, "PBEsol on the mesh": 3.835}, "spin_in_its_sphere_in_HSE06": {"s": 0.017, "p": 0.089, "d": 3.943}, "isotropic_a_MHz": {"HSE06": -15.6, "DD-PBE0": -14.8, "r²SCAN": -11.1, "PBEsol": -11.5, "PBEsol on the mesh": -11.5}, "core's_part_of_a_in_HSE06_MHz": -27.4, "axial_b_MHz": {"HSE06": 0.04, "DD-PBE0": 0.05, "r²SCAN": 0.05, "PBEsol": 0.07, "PBEsol on the mesh": 0.06}, "principal_values_in_HSE06_MHz": [-15.7, -15.6, -15.5]}, {"nucleus": "⁷Li", "count": 1, "role": "the defect's own", "place_Å": "-1.59 -0.92 -0.69", "from_the_nearest_atom_with_the_most_spin_Å": 3.92, "neighbours": "3 N at 1.93 to 1.94 Å and 6 Ga at 2.31 to 2.40 Å", "spin_on_each_atom": {"HSE06": 0.012, "DD-PBE0": 0.013, "r²SCAN": 0.013, "PBEsol": 0.015, "PBEsol on the mesh": 0.015}, "spin_in_its_sphere_in_HSE06": {"s": 0.001, "p": 0.002}, "isotropic_a_MHz": {"HSE06": 1.51, "DD-PBE0": 1.57, "PBEsol": 1.65, "PBEsol on the mesh": 1.72}, "axial_b_MHz": {"HSE06": 0.63, "DD-PBE0": 0.64, "r²SCAN": 0.64, "PBEsol": 0.64, "PBEsol on the mesh": 0.64}, "principal_values_in_HSE06_MHz": [2.77, 0.9, 0.86], "axis_of_b_in_HSE06": "0.81 0.47 0.35", "quadrupole_coupling_eQVzz/h_MHz": {"HSE06": -0.19, "DD-PBE0": -0.19, "r²SCAN": -0.19, "PBEsol": -0.17, "PBEsol on the mesh": -0.17}}, {"nucleus": "⁶⁹Ga", "count": 2, "place_Å": "4.79 0.93 0.70", "from_the_nearest_atom_with_the_most_spin_Å": 3.2, "neighbours": "4 N at 1.94 to 1.95 Å", "spin_on_each_atom": {"HSE06": 0.009, "DD-PBE0": 0.01, "r²SCAN": 0.011, "PBEsol": 0.014, "PBEsol on the mesh": 0.014}, "spin_in_its_sphere_in_HSE06": {"s": 0.002, "p": 0.004, "d": 0.004}, "isotropic_a_MHz": {"HSE06": 6.29, "DD-PBE0": 7.04, "r²SCAN": 7.42, "PBEsol": 10.3, "PBEsol on the mesh": 10.4}, "axial_b_MHz": {"HSE06": 0.97, "DD-PBE0": 1.03, "r²SCAN": 1.04, "PBEsol": 1.24, "PBEsol on the mesh": 1.23}, "principal_values_in_HSE06_MHz": [8.23, 5.7, 4.94], "axis_of_b_in_HSE06": "0.88 0.39 0.28", "quadrupole_coupling_eQVzz/h_MHz": {"HSE06": -2.54, "DD-PBE0": -2.59, "r²SCAN": -2.67, "PBEsol": -2.8, "PBEsol on the mesh": -2.82}, "η_in_HSE06": 0.89}, {"nucleus": "⁶⁹Ga", "count": 2, "place_Å": "3.21 -1.83 0.70", "from_the_nearest_atom_with_the_most_spin_Å": 3.19, "neighbours": "4 N at 1.94 to 1.95 Å", "spin_on_each_atom": {"HSE06": 0.009, "DD-PBE0": 0.01, "r²SCAN": 0.011, "PBEsol": 0.015, "PBEsol on the mesh": 0.015}, "spin_in_its_sphere_in_HSE06": {"s": 0.002, "p": 0.004, "d": 0.004}, "isotropic_a_MHz": {"HSE06": 6.21, "DD-PBE0": 6.91, "r²SCAN": 7.18, "PBEsol": 9.9, "PBEsol on the mesh": 11.1}, "axial_b_MHz": {"HSE06": 0.98, "DD-PBE0": 1.04, "r²SCAN": 1.04, "PBEsol": 1.23, "PBEsol on the mesh": 1.21}, "principal_values_in_HSE06_MHz": [8.16, 5.63, 4.84], "axis_of_b_in_HSE06": "-0.10 0.95 -0.29", "quadrupole_coupling_eQVzz/h_MHz": {"HSE06": -2.94, "DD-PBE0": -2.94, "r²SCAN": -2.9, "PBEsol": -2.96, "PBEsol on the mesh": -2.91}, "η_in_HSE06": 0.44}, {"nucleus": "⁶⁹Ga", "count": 2, "place_Å": "3.22 0.01 -1.90", "from_the_nearest_atom_with_the_most_spin_Å": 3.19, "neighbours": "4 N at 1.94 to 1.95 Å", "spin_on_each_atom": {"HSE06": 0.009, "DD-PBE0": 0.01, "r²SCAN": 0.01, "PBEsol": 0.013, "PBEsol on the mesh": 0.014}, "spin_in_its_sphere_in_HSE06": {"s": 0.002, "p": 0.005, "d": 0.003}, "isotropic_a_MHz": {"HSE06": 6.04, "DD-PBE0": 6.7, "r²SCAN": 7.1, "PBEsol": 9.67, "PBEsol on the mesh": 10.4}, "axial_b_MHz": {"HSE06": 1.02, "DD-PBE0": 1.08, "r²SCAN": 1.08, "PBEsol": 1.28, "PBEsol on the mesh": 1.28}, "principal_values_in_HSE06_MHz": [8.08, 5.39, 4.65], "axis_of_b_in_HSE06": "-0.11 0.06 0.99", "quadrupole_coupling_eQVzz/h_MHz": {"HSE06": -4.99, "DD-PBE0": -4.96, "r²SCAN": -4.86, "PBEsol": -4.77, "PBEsol on the mesh": -4.8}, "η_in_HSE06": 0.41}, {"nucleus": "¹⁴N", "count": 1, "place_Å": "1.60 0.92 2.65", "from_the_nearest_atom_with_the_most_spin_Å": 1.97, "neighbours": "3 Ga at 1.94 to 1.95 Å and 1 Fe at 1.97 Å", "spin_on_each_atom": {"HSE06": 0.167, "DD-PBE0": 0.177, "r²SCAN": 0.189, "PBEsol": 0.205, "PBEsol on the mesh": 0.205}, "spin_in_its_sphere_in_HSE06": {"s": 0.01, "p": 0.103}, "isotropic_a_MHz": {"HSE06": 5.12, "DD-PBE0": 5.02, "r²SCAN": 6.45, "PBEsol": 4.56, "PBEsol on the mesh": 4.61}, "core's_part_of_a_in_HSE06_MHz": -1.53, "axial_b_MHz": {"HSE06": 0.96, "DD-PBE0": 0.97, "r²SCAN": 1.0, "PBEsol": 0.92, "PBEsol on the mesh": 0.92}, "principal_values_in_HSE06_MHz": [7.04, 4.16, 4.16], "axis_of_b_in_HSE06": "-0.01 -0.01 1.00", "quadrupole_coupling_eQVzz/h_MHz": {"HSE06": -0.67, "DD-PBE0": -0.66, "r²SCAN": -0.66, "PBEsol": -0.66, "PBEsol on the mesh": -0.67}, "η_in_HSE06": 0.05}, {"nucleus": "⁶⁹Ga", "count": 1, "place_Å": "0.01 0.01 3.31", "from_the_nearest_atom_with_the_most_spin_Å": 3.19, "neighbours": "4 N at 1.94 to 1.95 Å", "spin_on_each_atom": {"HSE06": 0.009, "DD-PBE0": 0.01, "r²SCAN": 0.011, "PBEsol": 0.014, "PBEsol on the mesh": 0.014}, "spin_in_its_sphere_in_HSE06": {"s": 0.001, "p": 0.006, "d": 0.003}, "isotropic_a_MHz": {"HSE06": 4.83, "DD-PBE0": 5.41, "r²SCAN": 5.86, "PBEsol": 8.01, "PBEsol on the mesh": 8.69}, "axial_b_MHz": {"HSE06": 1.08, "DD-PBE0": 1.15, "r²SCAN": 1.17, "PBEsol": 1.39, "PBEsol on the mesh": 1.38}, "principal_values_in_HSE06_MHz": [6.98, 4.11, 3.39], "axis_of_b_in_HSE06": "0.79 0.46 -0.40", "quadrupole_coupling_eQVzz/h_MHz": {"HSE06": -1.34, "DD-PBE0": -1.3, "r²SCAN": -1.13, "PBEsol": -1.28, "PBEsol on the mesh": -1.23}, "η_in_HSE06": 0.26}, {"nucleus": "¹⁴N", "count": 2, "place_Å": "3.21 0.00 0.05", "from_the_nearest_atom_with_the_most_spin_Å": 1.96, "neighbours": "3 Ga at 1.94 to 1.95 Å and 1 Fe at 1.96 Å", "spin_on_each_atom": {"HSE06": 0.169, "DD-PBE0": 0.178, "r²SCAN": 0.19, "PBEsol": 0.206, "PBEsol on the mesh": 0.204}, "spin_in_its_sphere_in_HSE06": {"s": 0.009, "p": 0.105}, "isotropic_a_MHz": {"HSE06": 4.85, "DD-PBE0": 4.72, "r²SCAN": 6.11, "PBEsol": 4.15, "PBEsol on the mesh": 4.21}, "core's_part_of_a_in_HSE06_MHz": -1.57, "axial_b_MHz": {"HSE06": 1.01, "DD-PBE0": 1.03, "r²SCAN": 1.06, "PBEsol": 0.99, "PBEsol on the mesh": 0.99}, "principal_values_in_HSE06_MHz": [6.88, 3.92, 3.76], "axis_of_b_in_HSE06": "0.81 -0.48 -0.33", "quadrupole_coupling_eQVzz/h_MHz": {"HSE06": -0.73, "DD-PBE0": -0.71, "r²SCAN": -0.7, "PBEsol": -0.69, "PBEsol on the mesh": -0.68}, "η_in_HSE06": 0.1}], "agreement_between_methods": {"about": "Each is against HSE06. The overlap is 1 − Σ|s − s′|/Σ(|s| + |s′|) over all atoms, and is 1 where their spins are the same. The counts and the mean are over the shells above that have a principal value of 5 MHz or more in HSE06, and the mean is of the changes' sizes, in the principal value whose axis lies nearest to that of HSE06's largest.", "DD-PBE0": {"overlap_of_the_atoms'_spins": 0.99, "shells_with_the_same_sign_of_a": "7 of 7", "same_strongest_shell": true, "mean_change_in_the_largest_principal_value_percent": 7}, "r²SCAN": {"overlap_of_the_atoms'_spins": 0.97, "shells_with_the_same_sign_of_a": "7 of 7", "same_strongest_shell": true, "mean_change_in_the_largest_principal_value_percent": 18}, "PBEsol": {"overlap_of_the_atoms'_spins": 0.94, "shells_with_the_same_sign_of_a": "7 of 7", "same_strongest_shell": false, "mean_change_in_the_largest_principal_value_percent": 37}}, "host_crystal": {"space_group": "P6_3mc", "primitive_cell_Å": ["3.1839 0.0000 0.0000", "-1.5920 2.7574 0.0000", "0.0000 0.0000 5.1846"], "supercell_matrix": [[3, -1, 1], [-2, -3, 2], [1, -2, -2]], "nearest_image_Å": 12.6}, "run_times": ["a rough start in PBEsol or PBEsol+U, an HSE06 relaxation, and the couplings in HSE06 and then in the three other methods, and in PBEsol on a mesh, in VASP (157 atoms): 8,361 s on 32 vCPUs (AMD EPYC)."]}